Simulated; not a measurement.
{"formula": "C9H7ClN2O2", "space_group": "P-1", "property": "effective masses", "method": {"name": "r²SCAN+rVV10 without spin–orbit coupling or phonons, as the bare bands' conductivity masses, averaged over each edge's carriers at 300 K", "program": "The DFT code and BoltzTraP2 26.3.1", "known_error": "We have no test on crystals of molecules or on bands as narrow as its electrons', whose masses depend strongly on the functional, and whose real carriers often hop as small polarons."}, "notes": ["A carrier's mass is the harmonic mean over directions.", "The distance to the next band is the least at one k-point, among the states within 0.1 eV of the edge.", "Values are capped at 50 mₑ. A heavier mass is only rough, and the interpolation's noise can make it far too light.", "Coordinates of k are in the reciprocal axes of the conventional cell."], "caution": "The crystal's structure or ground state is in some doubt; see the notes after the results.", "structure": {"cell": {"a": 5.966, "b": 8.255, "c": 10.131, "alpha": 114.44, "beta": 95.24, "gamma": 97.87}, "sites": [["C", "2i", 0.0032, 0.3349, 0.2928], ["C", "2i", 0.0334, 0.7433, 0.6069], ["C", "2i", 0.1868, 0.7, 0.8165], ["C", "2i", 0.2291, 0.3006, 0.9231], ["C", "2i", 0.2346, 0.4021, 0.0499], ["C", "2i", 0.2404, 0.5258, 0.2033], ["C", "2i", 0.2425, 0.8536, 0.6195], ["C", "2i", 0.3904, 0.8089, 0.8287], ["C", "2i", 0.4168, 0.8874, 0.7307], ["H", "2i", 0.114, 0.6122, 0.2096], ["H", "2i", 0.1707, 0.6414, 0.8938], ["H", "2i", 0.2245, 0.2144, 0.8099], ["H", "2i", 0.2597, 0.9117, 0.5421], ["H", "2i", 0.334, 0.458, 0.3784], ["H", "2i", 0.4088, 0.6149, 0.2476], ["H", "2i", 0.4685, 0.1667, 0.086], ["O", "2i", 0.0988, 0.2163, 0.5953], ["O", "2i", 0.333, 0.3754, 0.5232], ["N", "2i", 0.141, 0.2839, 0.5098], ["N", "2i", 0.2032, 0.437, 0.2989], ["Cl", "2i", 0.3263, 0.9697, 0.2466]], "relaxed_in": "r²SCAN+rVV10", "starting_structure": "a measured one from the Crystallography Open Database"}, "values": {"electron_mass_mₑ": 5.3, "electron_masses_by_direction_mₑ": {"at 10° from a": 2.2, "at 6° from c": 9.2, "at 3° from the normal to the ac plane": "over 50"}, "electron_density_of_states_mass_mₑ": 6.5, "effective_density_of_conduction_states_at_300_K_per_cm3": 4.2e+20, "conduction_bottom_at": "zone-boundary point k = (0.5, −0.5, 0.5)", "distance_to_the_next_conduction_band_eV": 0.09, "hole_mass_mₑ": 2.8, "hole_masses_by_direction_mₑ": {"at 5° from a": 1.0, "at 3° from b": 12, "normal to the ab plane": "over 50"}, "hole_density_of_states_mass_mₑ": 5.7, "effective_density_of_valence_states_at_300_K_per_cm3": 3.4e+20, "valence_top_at": "zone-boundary point k = (0, 0, 0.5)", "distance_to_the_next_valence_band_eV": 0.04}, "ground_state": {"method": "r²SCAN+rVV10", "program": "dft", "energy_above_hull_meV_per_atom": 522, "magnetic_order": "none"}, "notes_on_the_results": {"notes": ["Electrons, whose edge lies at the zone-boundary point k = (0.5, −0.5, 0.5): 2.25 mₑ at 10° from a, 9.24 at 6° from c and 110 at 3° from the normal to the ac plane, with a harmonic mean of 5.34. Their density-of-states mass, with all bands and valleys, is 6.49 mₑ. At the edge's own wavevector, the next band lies 0.29 eV higher. Among the states within 0.1 eV of the edge, that vertical distance falls to about 0.09 eV.", "Holes, whose edge lies at the zone-boundary point k = (0, 0, 0.5): 1.03 mₑ at 5° from a, 12.2 at 3° from b and 120 normal to the ab plane, with a harmonic mean of 2.83. Their density-of-states mass, with all bands and valleys, is 5.72 mₑ. At the edge's own wavevector, the next band lies 0.11 eV lower. Among the states within 0.1 eV of the edge, that vertical distance falls to about 0.04 eV.", "The remaining notes are on the crystal's structure and ground state.", "Its volume ends 7% smaller than in the measured structure from which it began. The calculation leaves out thermal and zero-point expansion.", "In our tests on crystals of molecules, so narrow a gap in r²SCAN+rVV10 was typically 25 to 40% narrower than HSE06's, which may itself be too narrow."]}, "run_times": {"this_property": ["r²SCAN+rVV10 single point with band energies, 5 runs (42 atoms, 24 k-points): from 19 s (bands at 263 k-points) to 40 s (bands at 320 k-points) on 16 vCPUs, summing to 2.3 min.", "BoltzTraP2, band interpolation and Boltzmann transport (42 atoms, 4 bands, 593 irreducible k-points): 5 s on 4 vCPUs (AMD EPYC).", "Together these used 37 vCPU-minutes."]}}